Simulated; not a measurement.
{"formula": "HoSI", "space_group": "Pmmn", "property": "large polarons", "method": {"name": "r²SCAN+rVV10, by Fröhlich's model and Feynman's solution of it, from the band masses, the Born charges and the vibrations at Γ, with the response to a field in r²SCAN", "program": "our DFT code", "known_error": "In our tests on six simple semiconductors and halides, the electrons' coupling lay within 20% of the value that follows from measurements in five (listed by Devreese, arXiv:cond-mat/0004497) and was half of it in CuCl (whose measured phonon we took from memory), and holes, edges of d or f bands and compounds of Pb, Bi or Po weren't tested; none of those tests used our PAW files with 4f in the core."}, "notes": ["Spin–orbit coupling is left out. Where an edge is made of the levels of I, other than s levels, it can change that carrier's mass severalfold, and the other values change with the mass.", "With 4f held in the core, the band edges are those of the other electrons, and the real crystal may have a 4f level between them.", "Masses are in electron masses, at the polar phonons' energy from each band edge, and α is the Fröhlich coupling. The model leaves out short-range forces, which can trap a carrier whatever its α.", "Here k is in the reciprocal vectors of the cell that is given.", "The remaining notes are on the crystal's structure and ground state.", "Ho is calculated as trivalent, with its 4f electrons held in the core, so their moment and levels are left out. Its PAW file is pslibrary's, regenerated with an added f projector that was set by agreement with VASP.", "The gap in r²SCAN+rVV10 is usually too narrow, but the 4f levels that are left out, above all Pr's and Tb's, can really lie inside a wide gap, and make the real one narrower still.", "With spin–orbit coupling a gap in r²SCAN+rVV10 is usually too narrow, so it needn't be nearer the real one than the gap without.", "The ground state's values with spin–orbit coupling are our DFT code's without it, plus the changes that VASP finds in r²SCAN, since our DFT code can't add it with our PAW files that hold 4f electrons in the core."], "caution": "Some of these results are doubtful; see the notes after them.", "values": {"electron_frohlich_coupling": 2.07, "electron_polaron_binding_meV": 57, "electron_polaron_mass_m_e": 1.1, "hole_frohlich_coupling": null, "hole_polaron_binding_meV": null, "hole_polaron_mass_m_e": null, "mean_longitudinal_polar_phonon_meV": 27}, "structure": {"origin_choice": 2, "cell": {"a": 4.133, "b": 5.307, "c": 9.135}, "sites": [["Ho", "2a", 0.25, 0.25, 0.1209], ["S", "2b", 0.25, 0.75, 0.0724], ["I", "2b", 0.25, 0.75, 0.6393]], "relaxed_in": "r²SCAN+rVV10", "starting_structure": "a calculated one from the Materials Project"}, "ground_state": {"method": "r²SCAN+rVV10", "program": "our DFT code", "energy_above_hull_meV_per_atom": 0, "magnetic_order_without_4f_moments": "none"}, "notes_on_the_results": {"notes": ["ε∞ is 4.59 and ε₀ is 9.06, and 1/ε∞ − 1/ε₀, as a mean over directions, is 0.104. The longitudinal polar modes that screen most lie between 13 and 41 meV. One mean stands for them only roughly.", "Electrons, at Γ: the conductivity mass is 0.64, and α uses ⟨√m⟩² = 0.74. Summed over the polar modes, α is 2.07, and with a mean phonon of 27 meV the length √(ħ/2mω) is 13.9 Å. The polaron is bound by 57.2 meV, and its mass is 1.1. With the band's anisotropy, the coupling is taken to add to the polaron's mass as α = 2.48 would in a round band. By direction and band, the masses run from about 0.32 to 1.3 or more, so one mass stands for them only roughly. Another valley at a point near k = (0.24, 0, 0.5), 0.07 eV further from the gap, is left out.", "Holes, at Γ: the conductivity mass is 0.52, and α uses ⟨√m⟩² = 0.64. Summed over the polar modes, α is 1.92, and with a mean phonon of 27 meV the length √(ħ/2mω) is 14.9 Å. The polaron is bound by 52.9 meV, and its mass is 0.85. With the band's anisotropy, the coupling is taken to add to the polaron's mass as α = 2.47 would in a round band. By direction and band, the masses run from about 0.24 to 1.3 or more, so one mass stands for them only roughly. None of these numbers for the holes counts as a value, since in r²SCAN+rVV10 another valley at a point near k = (0, 0.38, 0.5), or a flat stretch of the band, lies within 0.05 eV of their edge, and the model leaves that out.", "The remaining notes are on the crystal's structure and ground state.", "The ground state's band edges weren't searched for again with spin–orbit coupling, so its gap with that may be too wide."]}, "run_times": {"this_property": ["Our DFT code, r²SCAN+rVV10 finite-difference Γ-point phonons with their ground state (6 atoms, 105 k-points): 1.8 min on 16 vCPUs (AMD EPYC).", "Our DFT code, r²SCAN DFPT permittivity and Born charges with their ground state (6 atoms, 105 k-points, 192-point k-mesh for the field's response in a reduced basis, 576-point k-mesh for the sum of the electric susceptibility): 73 s on 16 vCPUs (AMD EPYC).", "Our DFT code, r²SCAN+rVV10 single point with band energies, 6 runs (6 atoms, 48 k-points): from 8 s (bands at 14 k-points) to 11 s (bands at 25 k-points) on 4 vCPUs (AMD EPYC), summing to 59 s.", "Together these used 52 vCPU-minutes."]}}